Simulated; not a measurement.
{"formula": "KAlWO5", "space_group": "C2/c", "property": "relaxed structure and formation energy", "method": {"name": "r²SCAN", "program": "dft", "known_error": "On oxides and halides in our tests, it missed measured formation enthalpies by 0.07 eV per atom and volumes by 1% on average. Its competing phases and elements may have used any of our builds. Put on one zero, their energies agreed within 0.13 meV per atom in nine of ten, but about one magnetic run in fifty ended in another state."}, "notes": ["A learned potential took the relaxation's first steps, and DFT finished it. No distortion of lower symmetry was looked for, except any that an order of spins or orbitals brings, so the crystal may be unstable against one.", "The values with spin–orbit coupling rest on a further run, with no atom moved. All the others leave it out.", "The hull is built from a list of measured and predicted phases of these elements, in the same method. Most of those were relaxed by a learned potential and then loosely by DFT, which in a few left the potential's cell as it was.", "In our tests the cohesive energies of 22 transition metals missed by 0.4 eV per atom on average, and a compound carries its elements' errors in proportion.", "A label such as O1 counts that element's sites, in the structure's order.", "The formation energy is relative to bcc K, fcc Al, bcc W and O₂ molecules.", "Our list of phases has no other structure of this formula, so none was compared.", "In a wide-gap oxide of Ti, V, Nb, Ta, Mo or W, the gap in r²SCAN is typically 0 to 15% below the measured edge of absorption, by our tests."], "values": {"formation_energy_eV_per_atom": -2.602, "energy_above_hull_meV_per_atom": 79, "cohesive_energy_eV_per_atom": 5.93, "band_gap_eV": 3.03, "gap_is_direct": false, "least_direct_gap_eV": 3.08, "density_g_per_cm3": 5.19, "volume_Å3_per_atom": 13.21, "magnetic_order": "none", "formation_energy_with_spin_orbit_eV_per_atom": -2.595, "band_gap_with_spin_orbit_eV": 2.95, "least_direct_gap_with_spin_orbit_eV": 2.98, "dimensions_of_bonding": 3, "is_polar": false, "nearest_neighbours_Å": {"Al–O": 1.78, "W–O": 1.91, "K–O": 2.51}, "neighbours": {"K": "7 O at 2.51 to 2.73 Å [4 more O at 3.58 to 3.65 Å]", "Al": "4 O at 1.78 Å [AlO₄ tetrahedron, angles 105 to 114°]", "W": "6 O (4 at 1.91 and 2 at 1.92 Å) [WO₆ octahedron, angles 87 to 93°]", "O1": "2 W at 1.91 Å (150° apart) and 1 K at 2.51 Å", "O2": "1 Al at 1.78 Å, 1 W at 1.92 Å (Al–O–W 133°) and 2 K at 2.64 and 2.73 Å", "O3": "1 Al at 1.78 Å, 1 W at 1.91 Å (Al–O–W 153°) and 1 K at 2.59 Å"}, "shortest_distances_of_other_pairs_Å": {"K–Al": 3.26, "Al–W": 3.39, "K–W": 3.52, "W–W": 3.7, "Al–Al": 3.98}, "lowest_mixture_of_other_formulas": [{"formula": "K2W2O7", "space_group": "P2_1/c", "share_of_atoms": 0.688, "formation_energy_eV_per_atom": -2.396, "structure_is_from": "the Materials Project"}, {"formula": "Al2O3", "space_group": "R-3c", "share_of_atoms": 0.312, "formation_energy_eV_per_atom": -3.308, "structure_is_from": "the Materials Project"}], "energy_above_that_mixture_meV_per_atom": 79}, "structure": {"cell": {"a": 6.994, "b": 9.096, "c": 7.395, "beta": 116.06}, "sites": [["K", "4e", 0, 0.3295, 0.25], ["Al", "4e", 0, 0.6876, 0.25], ["W", "4a", 0, 0, 0], ["O", "4e", 0, 0.0538, 0.25], ["O", "8f", 0.0833, 0.1941, 0.607], ["O", "8f", 0.2126, 0.4318, 0.8972]], "relaxed_in": "r²SCAN", "before_relaxation": {"source": "a calculated one from the Alexandria database", "space_group": "C2/c", "cell": {"a": 7.124, "b": 9.223, "c": 7.53, "beta": 116.54}, "sites": [["K", "4e", 0, 0.3294, 0.25], ["Al", "4e", 0, 0.6876, 0.25], ["W", "4a", 0, 0, 0], ["O", "4e", 0, 0.0546, 0.25], ["O", "8f", 0.0817, 0.1953, 0.6073], ["O", "8f", 0.2112, 0.4323, 0.8941]]}}, "notes_on_the_results": {"notes": ["Through its 4 O, Al shares corners with 4 W. Through its 6 O, W shares corners with 4 Al and 2 W (W–O–W 150°). That count leaves out K.", "No moments survive from a start with parallel spins.", "The band gap is indirect, from Γ to the zone-boundary point k = (0.5, 0.5, 0). The least direct gap lies at a point near k = (0.42, 0.07, −0.01). Here k is in the reciprocal axes of the conventional cell."]}, "run_times": {"relaxation_and_ground_state": ["The learned potential PET-MAD, first guess at the structure, which DFT may not use (16 atoms): 17 s on 4 vCPUs (AMD EPYC).", "r²SCAN single point, 2 runs (16 atoms): 7 s (30 k-points) and 13 s (45 k-points, spin-polarised) on 4 vCPUs (Intel Xeon).", "r²SCAN single point (16 atoms, 175 k-points): 8 s on 16 vCPUs (Intel Xeon).", "r²SCAN relaxation (16 atoms, 45 k-points, 5 steps): 10 s on 16 vCPUs (Intel Xeon).", "r²SCAN single point with band energies, 2 runs (16 atoms, 45 k-points): 10 s (bands at 119 k-points) and 10 s (bands at 64 k-points) on 16 vCPUs (Intel Xeon).", "r²SCAN single point with band energies (16 atoms, 45 k-points, bands at 17 k-points): 9 s on 4 vCPUs (Intel Xeon).", "r²SCAN+SOC single point with band energies (16 atoms, 30 k-points, bands at 13 k-points): 11 s on 16 vCPUs (Intel Xeon).", "Together these used 16 vCPU-minutes."]}}